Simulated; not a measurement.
{"formula": "SmScO3", "space_group": "Pnma", "property": "relaxed structure and ground state", "method": {"name": "r²SCAN", "program": "VASP 6.6.1", "in_general": "The crystal is relaxed with density functional theory in VASP, a plane-wave PAW code, using r²SCAN, a meta-GGA functional, with spin. DFT starts from a learned potential's guess (PET-MAD or PET-OMat) where that lies near the starting structure, and from the starting structure too where the guess goes far. A few collinear magnetic orders are tried wherever a moment survives, and the relaxation keeps the starting symmetry unless such an order lowers it. All this is at 0 K, for perfectly ordered crystals, without zero-point energy, spin–orbit coupling, a Hubbard U or long-range dispersion forces. VASP gives the energies, forces and stresses, and our own optimiser moves the atoms and the cell, with the stress corrected for the finite cutoff.", "caveats": ["Holding 4f in the core leaves false steps in formation energy. Beyond La's own error against measurement, our sesquioxides in plain r²SCAN are bound too weakly by 0.4 eV for each Pr, 0.2 for Nd and 0.1 for Sm, Gd or Lu, and too strongly by 0.1 for Tb to Er and 0.25 for Tm.", "The steps are smaller in halides and alloys. The energy above competing phases mostly cancels these steps. A frozen 4f shell overstates the lanthanides' contraction. In our r²SCAN tests against measured cells, insulators' volumes were typically 2% too large with Pr or Nd and 1 to 2% too small with Dy to Tm, against 0.5% too large with Y, La or Lu.", "Our PAW files hold the 4f electrons of Sm in the core, as those of a trivalent ion, so its 4f moments and levels are left out unless a method treats that shell by name."]}, "notes": ["Sm is calculated as trivalent, with its 4f electrons held in the core, so their moment and levels are left out.", "Holding 4f in the core leaves false steps in formation energy. Beyond La's own error against measurement, our sesquioxides in plain r²SCAN are bound too weakly by 0.4 eV for each Pr, 0.2 for Nd and 0.1 for Sm, Gd or Lu, and too strongly by 0.1 for Tb to Er and 0.25 for Tm. The steps are smaller in halides and alloys. The energy above competing phases mostly cancels these steps. A frozen 4f shell overstates the lanthanides' contraction. In our r²SCAN tests against measured cells, insulators' volumes were typically 2% too large with Pr or Nd and 1 to 2% too small with Dy to Tm, against 0.5% too large with Y, La or Lu."], "structure": {"cell": {"a": 5.772, "b": 7.969, "c": 5.516}, "sites": [["Sm", "4c", 0.0594, 0.25, 0.4829], ["Sc", "4a", 0, 0, 0], ["O", "4c", 0.4547, 0.25, 0.6161], ["O", "8d", 0.1972, 0.5609, 0.6954]], "relaxed_in": "r²SCAN", "starting_structure": "a measured one from the Crystallography Open Database", "before_relaxation": {"space_group": "Pnma", "cell": {"a": 5.762, "b": 7.967, "c": 5.534}, "sites": [["Sm", "4c", 0.0569, 0.25, 0.4854], ["Sc", "4a", 0, 0, 0], ["O", "4c", 0.4512, 0.25, 0.6118], ["O", "8d", 0.1944, 0.5606, 0.6986]]}}, "values": {"volume_Å3_per_atom": 12.69, "density_g_per_cm3": 6.37, "band_gap_eV": 4.98, "least_direct_gap_eV": 4.98, "magnetic_order_without_4f_moments": "none"}, "measured": ["Measured at an unlisted temperature: a = 5.762 Å, b = 7.967 Å and c = 5.534 Å (Liferovich and Mitchell, Journal of Solid State Chemistry 177, 2188, 2004; COD 1532830). The relaxed volume is 0.1% smaller. In the measured cell, the relaxed fractional coordinates put every atom within 0.04 Å of its measured place."], "notes_on_the_results": {"notes": ["Relaxed SmScO₃: space group Pnma, 20 atoms in the primitive cell, 12.69 Å³ per atom, 6.37 g/cm³", "Neighbours: Sm has 8 O at 2.29 to 2.85 Å [1 more O at 3.36 Å]. Sc has 6 O (2 at 2.09 and 4 at 2.11 Å) [ScO₆ octahedron]. O1 has 2 Sc at 2.11 Å and 2 Sm at 2.29 and 2.40 Å. O2 has 2 Sc at 2.09 and 2.11 Å (144° apart) and 3 Sm (1 at 2.33, 1 at 2.60 and 1 at 2.85 Å). The shortest Sm–Sc distance is 3.23 Å, Sm–Sm 3.86 Å and Sc–Sc 3.98 Å.", "Formation energy: −3.829 eV per atom, from rhombohedral Sm (space group R-3m), hcp Sc (space group P6_3/mmc, ferromagnetic in r²SCAN, unlike the real metal; the moments lower it by about 40 meV per atom) and O₂ molecules.", "Magnetism: no moments survive from a start with parallel spins. Sm's 4f moment is left out, since its 4f electrons are held in the core.", "Band gap (r²SCAN): 4.98 eV, direct, at Γ."]}, "run_times": {"this_calculation": ["VASP, r²SCAN single point, 2 runs (20 atoms): 6.6 min (24 k-points, spin-polarised, light settings) and 8.5 min (90 k-points) on 4 vCPUs (AMD EPYC).", "The learned potential PET-OMat, finite-difference Hessian to precondition DFT's relaxation (20 atoms): 8 s on 4 vCPUs (Intel Xeon).", "VASP, r²SCAN relaxation (20 atoms, 24 k-points, 2 steps): 3.1 min on 16 vCPUs (AMD EPYC).", "VASP, r²SCAN single point with band energies (20 atoms, 36 k-points, bands at 80 k-points): 8.2 min on 16 vCPUs (AMD EPYC).", "Together these used 4.0 vCPU-hours."]}}